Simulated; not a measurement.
{"fragment": "SiH3N(CH3)2", "formula": "SiC2H9N", "covered_by": "Cl*, 12 in the cell, or 7.9 a nm²", "face": "TaSi₂(10-12)", "about": "Part of a network of reactions for the thermal atomic layer deposition of TaSi2 on itself. The slab was cut from the crystal at rev-vdW-DF2's lattice (a = 4.800, c = 6.586 Å), and is 7.6 Å thick, with its lowest 52% of atoms held and Si outermost. In rev-vdW-DF2 it had the lowest surface energy of 24 endings of 6 low-index faces that aren't polar, each in its smallest cell, at chemical potentials midway between those of the film's equilibria with its two neighbouring solids. In rev-vdW-DF2's tests of this slab with Cl, CO and an adatom, a finer k-mesh than the energies' moved an energy of adsorption by up to 0.009 eV (0.6%), a wider cell (where the site was the same) by 0.01 eV (0.7%), and more held layers by 0.06 eV (3.8%), where the percentages are of those energies' mean size.", "method": "Plane-wave PAW DFT in our DFT code. rev-vdW-DF2 made the structures and vibrations, from starts that learned potentials proposed, and r²SCAN+rVV10, optB88-vdW and RPBE are single points on those structures. optB88-vdW is close kin to rev-vdW-DF2, so their agreement shows little. RPBE has no dispersion, so it binds large fragments too weakly, to the slab and to each other. A star marks what is adsorbed. Energies are electronic, with no zero-point energy unless they say so. PET-MAD ran with D3 dispersion. The slab is Ta27Si60, with its lowest 45 atoms held, in a cell of 1.53 nm² by 27.5 Å, with a dipole correction. Its k-mesh is 2×2 shifted for structures and 3×3 shifted for energies, which are extrapolated from a Gaussian smearing of 0.2 eV. Each energy had a search for lower electronic states. rev-vdW-DF2's also tested for a magnet, and the other methods have spin only where it found one. In a bond or a structure the slab's atoms are marked (s) and the layer's (l), and z is from the slab's highest atom under the layer alone. Atoms count as bonded within 1.22 times the sum of their covalent radii plus 0.1 Å, and hollows of different stacking aren't told apart. Wavenumbers are with the slab held still, so by the reduced mass the stretch of a bond to one of its atoms is too low, by up to about half where that atom is much the lighter. The layer is held still too, so the stretch of a heavy atom's bond to one of its light atoms can be several times too low. The layer's copies are spectators, and whatever the equation names is added to them. Every structure has that same count, which stay whole on the slab but are arranged anew, and its energy is taken against the layer alone, as its own search arranged it, which needn't be the lowest way. What is added can squeeze the spectators into the rest of a small cell, which can cost more than on a wide face at this coverage. Only a metal atom that is added, bare or in a complex, may bond to spectators, and not if one of its ligands is their like. Any other bond to one counts as another species, and so as another step. Whether such a layer would form, or last at a process's temperature, isn't tested here.", "the_layer_alone_in_rev-vdW-DF2": {"copies_by_their_bonds": {"Cl to 1 Si and 1 Ta": 6, "Cl to 1 Si": 5, "Cl to 2 Ta": 1}, "it_rebuilds_the_face": "It moves atoms of the slab by up to about 1.3 Å."}, "known_errors": ["Against 9 binding energies of H, O and small molecules on Ru, Rh and Ir, derived from measurements, the mean absolute error was 0.33 eV (29% of the mean size) in rev-vdW-DF2, 0.49 (43%) in r²SCAN+rVV10, 0.33 (29%) in optB88-vdW and 0.29 (25%) in RPBE. In rev-vdW-DF2, all of them were too strong. RPBE's error is mostly that of NH₃ and two alkanes, which it binds too weakly or not at all. In rev-vdW-DF2, 7 differences between them of over 0.2 eV (0.61 on average) were 25% off, and 100% had the right sign. So rev-vdW-DF2 missed our pass mark (0.2 eV and 25%, with differences under 50% off and 85% right in sign). Trends between faces are barely tested. No measured case had a halogen, a precursor or a large ligand, or was on Mo or a compound.", "That check is of clean faces. Among spectators only two values were checked, water's binding among O on Ru and CO's barrier to burning among O on Rh (with 0.44 of a layer, against the measured 0.5), and the mean absolute error was 0.18 eV (20% of the mean size) in rev-vdW-DF2, 0.33 (37%) in r²SCAN+rVV10, 0.18 (21%) in optB88-vdW and 0.27 (30%) in RPBE. These are too few for a pass.", "A lower arrangement may exist. A fragment that is no step's reactant has seldom had such a start.", "Of 161 random states and tops on covered faces, a search twice as long from another seed found one lower by over 0.1 eV for 29 (18%), by 1.12 eV at most, and only a higher one for 25. It found one for 1 of the 2 that had none.", "In 14 random cases with no spin in the narrower cells, VASP's r²SCAN+rVV10 gave the saddles' heights over their two ends within 0.008 eV of this program's on average (1.0% of their mean size), and 0.04 eV at worst."], "search": "The learned potential PET-MAD relaxed 112 starts, and then 128 changes to the lowest. The starts brought the free molecule down onto the layer or into a hole in it, or took its poses from the clean face, so a lower form may lie behind a barrier. Some were set aside, as one of the slab's atoms left its site (20 starts); it broke up (6 starts); a spectator rose out of contact with the slab (1 start); it bonded to a spectator (1 start). Another learned potential relaxed the lowest again. DFT relaxed 5 of the proposed structures.", "reaction": "SiH3N(CH3)2(g) → SiH3N(CH3)2*", "its_energy_eV": {"covered": {"rev-vdW-DF2": -0.66, "r²SCAN+rVV10": -0.58, "optB88-vdW": -0.6, "RPBE": 1.09, "range": "1.75 eV, 239% of their mean size (0.08 eV without RPBE)", "signs": "differ, but only by RPBE's"}, "clean": {"rev-vdW-DF2": -1.66, "r²SCAN+rVV10": -1.82, "optB88-vdW": -1.48, "RPBE": -0.51}}, "rise_from_the_clean_face_eV": {"rev-vdW-DF2": 0.99, "r²SCAN+rVV10": 1.24, "optB88-vdW": 0.88, "RPBE": 1.6, "range": "0.72 eV, 61% of their mean size (0.36 eV without RPBE)", "signs": "agree"}, "in_rev-vdW-DF2": {"bonded": "N to 1 Si; Si to 1 Si and 2 Ta; H to 1 Ta (×2)", "bonded_on_the_clean_face": "N to 1 Si; Si to 1 Si and 2 Ta; H to 1 Ta (×2)", "bonds_to_the_slab_Å": {"N5–Si(s)": [1.97], "Si10–Si(s)": [2.49], "Si10–Ta(s)": [2.53, 2.79], "H11–Ta(s)": [1.82], "H13–Ta(s)": [1.91]}, "own_bonds_Å": {"C1–N5": 1.49, "N5–C6": 1.49, "N5–Si10": 1.89, "Si10–H11": 1.82, "Si10–H12": 1.48, "Si10–H13": 1.69}, "bader_charge_e": -0.56, "bader_charges_e": {"C1": 0.27, "N5": -1.51, "C6": 0.28, "Si10": 1.75}, "work_function_eV": {"the_layer_alone": 5.36, "with_it": 4.93}, "wavenumbers_cm-1": "137 159 184 217 235 299 301 320 354 377 458 552 568 601 682 773 793 885 995 1079 1099 1145 1193 1230 1390 1415 1424 1435 1444 1447 1455 1719 2211 2932 2941 3013 3023 3087 3090", "to_the_nearest_spectators_Å": ["H3–Cl(l) 2.30", "H9–Cl(l) 2.61", "C1–Cl(l) 3.02"], "structure_Å": "C1 0.00 0.00 2.74; H2 0.90 0.50 3.12; H3 -0.70 0.74 2.35; H4 -0.48 -0.54 3.57; N5 0.36 -1.00 1.71; C6 1.27 -1.98 2.37; H7 0.69 -2.63 3.04; H8 2.02 -1.43 2.95; H9 1.79 -2.60 1.63; Si10 -1.20 -1.77 0.97; H11 -0.13 -3.23 0.79; H12 -1.98 -2.03 2.20; H13 -1.79 -0.24 0.58; Si(s) 0.74 -0.73 -0.21; Ta(s) -1.66 -0.26 -1.33; Ta(s) -0.34 -3.09 -1.01; Cl(l) -1.73 2.58 1.42; Cl(l) 1.66 -5.19 1.92; Cl(l) 1.56 1.80 0.89"}, "doubts": ["Some of these results are doubtful; see the notes after them."], "notes_on_the_results": {"doubts": ["SiH3N(CH3)2*, with the layer, moves an atom of the slab by about 1.32 Å, so it doesn't simply lie on the face as that was cut.", "In rev-vdW-DF2 1 of 5 starts of SiH3N(CH3)2* didn't stay as they were. The lowest of those moved an atom of the surface by 2.2 Å, 0.11 eV below the given state, which may be short-lived.", "On PET-MAD 13 of 112 starts of SiH3N(CH3)2* broke up, so it may split where it reaches the slab, as most of those starts put it in a ready hole in the layer. Its state is only the lowest that stayed whole.", "In rev-vdW-DF2 1 of 3 starts of SiH3N(CH3)2* on the clean face didn't stay as they were. The lowest of those became SiH2N(CH3)2* + H*, 0.13 eV above the given state, which may be short-lived."]}, "run_times": ["a search for a fragment's layers with the learned potential PET-MAD (108 atoms): 3,490 s on 16 vCPUs (AMD EPYC).", "anneals by molecular dynamics, and relaxations with a learned potential, and not DFT (99 atoms): 97 s on one shared H100.", "relaxations with a learned potential, and not DFT, 2 runs (99 to 112 atoms): 2 s each on one shared H100.", "rev-vdW-DF2 relaxation of a slab in our DFT code, 10 runs (99 to 112 atoms): 101 to 823 s each on 16 vCPUs (AMD EPYC, Intel Xeon).", "rev-vdW-DF2 single point on a slab in our DFT code, with a search for lower electronic states, 5 runs (99 to 112 atoms): 120 to 432 s each on 16 vCPUs (AMD EPYC, Intel Xeon).", "a search for a fragment's poses with the learned potential PET-MAD (100 atoms): 940 s on 16 vCPUs (AMD EPYC).", "a search for a fragment's poses among spectators with the learned potential PET-MAD (112 atoms): 2,951 s on 16 vCPUs (Intel Xeon).", "r²SCAN+rVV10 single point on a slab in our DFT code, with a search for lower electronic states, 3 runs (99 to 112 atoms): 391 to 670 s each on 16 vCPUs (Intel Xeon).", "optB88-vdW single point on a slab in our DFT code, with a search for lower electronic states, 3 runs (99 to 112 atoms): 98 to 124 s each on 16 vCPUs (AMD EPYC, Intel Xeon).", "RPBE single point on a slab in our DFT code, with a search for lower electronic states, 3 runs (99 to 112 atoms): 70 to 90 s each on 16 vCPUs (AMD EPYC, Intel Xeon).", "rev-vdW-DF2 force constants of an adsorbate by finite differences in our DFT code, 3 runs (112 atoms): 775 to 2,261 s each on 16 vCPUs (AMD EPYC, Intel Xeon).", "rev-vdW-DF2 relaxation with a molecule's height held in our DFT code, with the learned potential PET-MAD choosing the steps, 2 runs (112 atoms): 208 to 361 s each on 16 vCPUs (AMD EPYC, Intel Xeon)."]}